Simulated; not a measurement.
{"formula": "Sr2NF", "space_group": "I4_1/amd", "property": "Bader charges", "method": {"name": "r²SCAN, with Bader's analysis of the density", "program": "our DFT code", "known_error": "In our tests on over 100 crystals, our DFT code's and VASP's mean charges of an element differed by 0.01 e in the median, and by about 0.3 e at most, in perchlorates, where our DFT code's match a calculation with all the electrons."}, "notes": ["A Bader charge is not an oxidation state: in a salt it's usually smaller, and in an alloy it also counts how the atoms share the space.", "Our own script averages the atoms' charges, and gives any maximum of the density on a bond between two like atoms of a non-metal or metalloid to those atoms.", "The remaining notes are on the crystal's structure and ground state.", "The gap in r²SCAN is typically 20 to 30% too narrow, by our tests."], "structure": {"origin_choice": 2, "cell": {"a": 5.27, "c": 10.903}, "sites": [["Sr", "8e", 0, 0.25, 0.1064], ["N", "4a", 0, 0.75, 0.125], ["F", "4b", 0, 0.25, 0.375]], "relaxed_in": "r²SCAN", "starting_structure": "a calculated one from the Alexandria database"}, "values": {"mean_charges_e": {"Sr": 1.46, "N": -2.02, "F": -0.9}, "mean_basin_volumes_Å3": {"Sr": 18.6, "N": 22.2, "F": 16.4}}, "ground_state": {"method": "r²SCAN", "program": "our DFT code", "energy_above_hull_meV_per_atom": 17, "magnetic_order": "none"}, "notes_on_the_results": {"notes": ["The remaining notes are on the crystal's structure and ground state.", "The crystal lies 17 meV per atom above another structure of this formula, one built by analogy in space group R-3m."]}, "run_times": {"this_property": ["Our DFT code, r²SCAN single point with Bader charges (8 atoms, 245 k-points): 5 s on 4 vCPUs (AMD EPYC)."]}}